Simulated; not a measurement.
{"material": "amorphous SiO₂/largely crystalline HfO₂ with an oxide layer of 50% Mg and 50% Nb, at 10.9×10¹⁴ cations/cm²", "family": "thinner and thicker dipole layers between amorphous silica and largely crystalline hafnia", "design": {"dopant": "Mg", "codopant": "Nb", "share": 50, "cations": 12}, "added_cations_1e14_per_cm2": {"Mg": 5.44, "Nb": 5.44}, "method": "Learned potentials made this structure. NEP89 quenched the two films, and PET-MAD relaxed them, and then, with every mass set to 25 u, melted the middle of the stack at 5000 K, held it at 3200 K for 4.5 ps, cooled it to 1400 K in 9 ps and then to 100 K, and relaxed it. r²SCAN at 500 eV (PAW, Γ point, dipole correction) then relaxed it for up to 12 steps, towards 0.12 eV/Å. Atoms tagged 0 stayed where the potentials put them, and those tagged 2 moved as one body. The undoped stacks' and crystalline oxides' values were calculated beforehand in the DFT code, with the same PAW files. A threshold shift is the vacuum step of a blank, which is the same stack with a layer of HfO₂, less this stack's. The blank's layer has as many cations as this one. What HSE06 adds to the blank is taken from a blank with eight. No cell was tested for whether bonds still join the silica to the hafnia.", "check_against_measurements": "At this dose the method failed its check. With La, Al and Y, mean shifts from the blank were 0.37 V off, where predicting no shift gives 0.29, though the three came out in the measured order. From the stack with no layer, which wasn't the check's zero, they were 0.20 V off. The measured values were interpolated or scaled from other doses, and the other elements and quantities are unchecked at this one. Measured with Mg alone, in other stacks: −0.2 V (Ritzenthaler et al., ICICDT 2015) and −0.5 V (Sato et al., VLSI Symposium 2008), both at unknown doses. No measured shift was compared for Nb.", "limits": "There is no silicon channel, gate metal or fixed charge, and the layer was put at the interface by hand. The potentials have no explicit long-range electrostatics. PET-MAD's energies favour large dipoles more than r²SCAN's do, so it probably exaggerates differences between layers. The slab's free faces can set its gap. The melt's height is fixed by an assumed volume for each oxide, which the added thickness mostly repeats.", "note": "This is one small glass. Its step scatters from glass to glass by 0.6 to 1.2 V, depending on the layer, so only the mean of many is a prediction. A state's shares are as the DFT code divides it among the atoms, and another division would give other shares.", "zero_of_the_shifts": "The blank only adds HfO₂ to HfO₂, which should shift nothing, yet its vacuum step lies 0.41 ± 0.05 V from that of the stack with no layer, for an unknown cause. So the zero of these shifts is unsure by about that much, and those from the blank were mostly more negative than the measured ones. This layer's mean shift is negative from the blank and positive from the stack with no layer, so the calculation doesn't show which way it moves a threshold.", "threshold_shift_of_all_cells_V": {"mean": -0.16, "standard_error": 0.075, "cells": 128, "mean_from_the_stack_with_no_layer": 0.25}, "r2SCAN": {"vacuum_step_hafnia_less_silica_eV": -0.638, "slab_gap_eV": 3.204, "highest_filled_state_shares": {"O": 0.93, "Si": 0.0, "Hf": 0.03, "Nb": 0.02, "Mg": 0.01}, "lowest_empty_state_shares": {"O": 0.29, "Si": 0.0, "Hf": 0.02, "Nb": 0.68, "Mg": 0.01}, "threshold_shift_V": -1.3, "largest_force_left_eV_per_angstrom": 0.293, "dopants": {"Mg": {"effective_coordination_number": 4.29, "oxygen_bond_angstrom": 1.999, "share_of_its_oxygens_on_Si": 0.22, "share_of_its_oxygens_on_Hf": 0.43}, "Nb": {"effective_coordination_number": 4.4, "oxygen_bond_angstrom": 1.917, "share_of_its_oxygens_on_Si": 0.19, "share_of_its_oxygens_on_Hf": 0.46}}, "Si_O_Si_bridges": 44, "oxygens_on_one_Si": 8, "O_O_bonds": 0}, "structure_from_the_learned_potentials": {"cell_angstrom": [10.5, 10.5, 30.0], "elements": "O O Si O O O O Si O O O Si O O O Si O Si Si O O O O O O O Si O Si Si O O O Si O O Si O Si O Si O O O O Si O O Si O Si O O O O Si O O Si O O Si Si O O Si Si O Si Si O O O Hf O Hf O Hf Hf Hf Hf Hf O O O O O Hf O O O O O O O Hf O Hf O Hf O Hf O O Hf O Hf O Hf O O O Hf O O O O Hf O O O O O Hf O Hf Hf O O O Hf O Hf O O O O Hf O Hf O O O O O O O O O O O Nb O Mg O O Nb O Mg Mg Mg O O Nb Nb O O O Mg O Nb Nb O O O O Mg", "tags": "011101100111100111110100110110010101000001100110000011000111101100001101111222121222221211121211222122211122121111222122121211211211111122222121111111111111111111111111111111111", "positions_angstrom": [[8.967, 6.445, 8.243], [10.253, 9.837, 13.695], [1.375, 2.952, 13.468], [4.905, 6.815, 9.789], [9.405, 0.626, 8.129], [0.41, 6.456, 12.059], [9.462, 4.855, 10.456], [9.169, 3.607, 6.374], [5.308, 5.463, 5.415], [5.534, 2.583, 14.698], [6.294, 9.24, 11.535], [7.074, 7.815, 11.784], [3.561, 7.953, 11.785], [7.286, 8.563, 8.006], [1.901, 3.538, 7.656], [0.492, 0.052, 12.411], [8.098, 0.073, 10.288], [2.034, 4.394, 8.996], [9.507, 10.351, 9.578], [2.763, 9.448, 9.713], [4.008, 9.13, 7.495], [3.644, 4.692, 9.096], [6.119, 5.39, 7.848], [0.86, 5.498, 8.916], [3.881, 0.318, 11.546], [7.782, 0.32, 13.035], [3.455, 10.267, 8.491], [8.561, 5.319, 12.881], [3.068, 9.456, 11.289], [6.698, 5.622, 6.296], [3.082, 10.198, 5.334], [0.013, 0.196, 10.84], [2.336, 0.606, 7.667], [7.139, 0.142, 11.572], [7.866, 4.524, 5.949], [0.979, 1.464, 12.939], [9.377, 0.523, 6.502], [7.292, 7.122, 5.94], [1.704, 3.716, 6.053], [3.676, 7.601, 5.2], [1.979, 0.696, 6.072], [1.74, 9.452, 12.235], [5.915, 6.738, 12.155], [3.804, 6.419, 7.38], [4.608, 0.813, 9.014], [3.211, 3.82, 11.39], [6.206, 1.381, 11.196], [8.884, 2.026, 6.05], [8.414, 7.812, 8.917], [9.402, 3.874, 7.959], [4.685, 5.792, 8.571], [0.396, 0.261, 5.924], [1.88, 3.689, 10.444], [2.853, 3.237, 12.825], [2.661, 4.949, 5.49], [9.754, 5.168, 8.864], [0.123, 4.007, 5.692], [0.276, 3.957, 12.832], [8.377, 5.015, 14.477], [3.68, 5.364, 11.696], [7.829, 7.446, 10.401], [7.172, 8.71, 6.372], [9.97, 5.176, 12.02], [4.325, 2.874, 10.733], [8.358, 9.813, 6.003], [4.127, 9.036, 5.879], [3.829, 6.07, 5.797], [2.122, 2.226, 5.496], [4.53, 6.68, 11.357], [4.74, 1.346, 10.583], [5.762, 9.239, 5.706], [9.69, 8.793, 9.15], [9.14, 4.298, 19.285], [7.315, 3.136, 19.44], [7.098, 9.601, 17.812], [3.835, 9.387, 23.265], [0.333, 5.505, 24.745], [2.082, 1.55, 24.369], [3.798, 8.447, 19.553], [7.33, 4.143, 23.275], [5.614, 5.918, 20.68], [2.083, 6.802, 24.373], [9.073, 5.553, 22.794], [7.335, 7.95, 24.8], [9.07, 0.302, 22.782], [0.332, 7.948, 24.796], [3.89, 4.447, 20.95], [0.332, 4.139, 23.271], [8.995, 8.762, 15.754], [5.669, 4.808, 18.919], [8.751, 1.729, 18.933], [5.585, 8.272, 22.985], [7.301, 1.683, 20.954], [2.082, 5.552, 22.79], [7.505, 6.862, 20.795], [0.466, 8.403, 19.43], [7.33, 2.698, 24.798], [7.332, 9.388, 23.266], [9.079, 3.026, 22.982], [9.203, 5.76, 20.683], [9.082, 8.272, 22.982], [0.331, 9.388, 23.267], [7.327, 0.256, 24.74], [3.604, 3.518, 17.214], [7.569, 8.252, 19.225], [7.317, 9.611, 20.899], [9.078, 1.552, 24.368], [5.581, 3.026, 22.984], [2.069, 0.616, 20.686], [5.584, 5.554, 22.792], [2.044, 9.774, 19.14], [3.821, 6.946, 21.007], [5.301, 9.793, 16.946], [4.333, 6.161, 16.531], [3.834, 0.253, 24.739], [2.084, 3.023, 22.979], [0.333, 2.696, 24.791], [8.986, 0.499, 20.636], [5.58, 0.303, 22.78], [3.833, 7.947, 24.796], [7.247, 4.385, 21.097], [2.083, 8.273, 22.981], [4.915, 10.126, 19.023], [5.584, 6.802, 24.378], [3.76, 9.686, 21.189], [3.777, 3.185, 19.192], [5.58, 1.548, 24.369], [0.389, 6.961, 20.888], [9.347, 7.1, 18.865], [0.324, 0.255, 24.738], [5.477, 0.67, 20.653], [9.3, 9.628, 19.113], [2.123, 5.773, 20.684], [0.352, 4.422, 21.169], [5.555, 2.175, 19.193], [0.36, 9.658, 21.132], [7.329, 5.506, 24.756], [9.081, 6.803, 24.378], [3.829, 2.695, 24.798], [3.833, 4.139, 23.272], [2.08, 0.3, 22.786], [9.386, 5.79, 15.381], [3.832, 5.505, 24.747], [6.984, 3.475, 17.214], [10.434, 0.453, 16.727], [3.761, 1.742, 20.905], [2.176, 1.846, 18.946], [0.253, 1.694, 20.652], [3.71, 8.6, 17.35], [1.814, 2.955, 15.019], [7.96, 8.078, 13.116], [2.578, 7.122, 16.527], [5.603, 7.56, 19.352], [8.659, 0.289, 17.519], [1.894, 4.362, 19.206], [7.669, 0.789, 15.786], [7.123, 2.567, 15.518], [0.794, 8.304, 17.066], [9.78, 6.839, 16.856], [1.705, 3.936, 16.695], [2.509, 0.446, 17.504], [2.224, 7.559, 14.792], [4.308, 0.896, 16.655], [0.514, 9.677, 15.631], [7.824, 9.431, 14.475], [1.349, 5.815, 16.804], [6.822, 5.119, 15.164], [8.523, 3.351, 14.569], [3.776, 2.426, 15.541], [0.21, 3.06, 17.538], [0.305, 3.169, 19.296], [6.032, 5.394, 16.955], [2.193, 7.162, 19.066], [2.179, 10.31, 15.57], [6.146, 9.132, 15.134], [7.138, 6.69, 17.447], [1.695, 7.464, 12.918]]}, "structure_after_r2SCAN": {"cell_angstrom": [10.5, 10.5, 30.0], "elements": "O O Si O O O O Si O O O Si O O O Si O Si Si O O O O O O O Si O Si Si O O O Si O O Si O Si O Si O O O O Si O O Si O Si O O O O Si O O Si O O Si Si O O Si Si O Si Si O O O Hf O Hf O Hf Hf Hf Hf Hf O O O O O Hf O O O O O O O Hf O Hf O Hf O Hf O O Hf O Hf O Hf O O O Hf O O O O Hf O O O O O Hf O Hf Hf O O O Hf O Hf O O O O Hf O Hf O O O O O O O O O O O Nb O Mg O O Nb O Mg Mg Mg O O Nb Nb O O O Mg O Nb Nb O O O O Mg", "tags": "011101100111100111110100110110010101000001100110000011000111101100001101111222121222221211121211222122211122121111222122121211211211111122222121111111111111111111111111111111111", "positions_angstrom": [[8.967, 6.445, 8.243], [10.127, 9.788, 13.409], [1.176, 2.998, 13.424], [4.845, 6.827, 9.784], [9.405, 0.626, 8.129], [0.202, 6.54, 11.914], [9.406, 4.789, 10.403], [9.169, 3.607, 6.374], [5.308, 5.463, 5.415], [5.313, 2.427, 14.395], [6.205, 9.241, 11.398], [6.989, 7.82, 11.716], [3.478, 7.955, 11.773], [7.286, 8.563, 8.006], [1.901, 3.538, 7.656], [0.447, 0.107, 12.272], [8.136, -0.065, 10.269], [2.037, 4.393, 8.994], [9.532, 10.315, 9.526], [2.782, 9.457, 9.714], [4.008, 9.13, 7.495], [3.651, 4.676, 9.086], [6.119, 5.39, 7.848], [0.86, 5.498, 8.916], [3.938, 0.326, 11.554], [7.632, 0.384, 12.923], [3.455, 10.267, 8.491], [8.328, 5.375, 12.662], [3.092, 9.488, 11.286], [6.698, 5.622, 6.296], [3.082, 10.198, 5.334], [0.079, 0.247, 10.683], [2.336, 0.606, 7.667], [7.084, 0.129, 11.441], [7.866, 4.524, 5.949], [0.771, 1.563, 12.788], [9.377, 0.523, 6.502], [7.292, 7.122, 5.94], [1.704, 3.716, 6.053], [3.676, 7.601, 5.2], [1.979, 0.696, 6.072], [1.737, 9.558, 12.168], [5.833, 6.755, 12.131], [3.804, 6.419, 7.38], [4.608, 0.813, 9.014], [3.14, 3.818, 11.428], [6.258, 1.413, 10.991], [8.884, 2.026, 6.05], [8.414, 7.812, 8.917], [9.402, 3.874, 7.959], [4.685, 5.792, 8.571], [0.396, 0.261, 5.924], [1.855, 3.671, 10.43], [2.701, 3.285, 12.862], [2.661, 4.949, 5.49], [9.754, 5.168, 8.864], [0.123, 4.007, 5.692], [0.139, 4.081, 12.826], [8.024, 5.036, 14.233], [3.603, 5.366, 11.688], [7.796, 7.426, 10.373], [7.172, 8.71, 6.372], [9.811, 5.229, 11.95], [4.281, 2.872, 10.821], [8.358, 9.813, 6.003], [4.127, 9.036, 5.879], [3.829, 6.07, 5.797], [2.122, 2.226, 5.496], [4.447, 6.684, 11.348], [4.737, 1.371, 10.561], [5.762, 9.239, 5.706], [9.719, 8.759, 9.106], [8.834, 4.287, 18.899], [7.051, 3.088, 19.094], [6.782, 9.607, 17.474], [3.53, 9.336, 22.896], [0.029, 5.455, 24.375], [1.778, 1.499, 23.999], [3.486, 8.413, 19.212], [7.026, 4.092, 22.906], [5.317, 5.904, 20.344], [1.779, 6.752, 24.004], [8.769, 5.502, 22.424], [7.031, 7.9, 24.43], [8.766, 0.251, 22.412], [0.028, 7.898, 24.426], [3.576, 4.391, 20.626], [0.028, 4.089, 22.901], [8.747, 8.998, 15.606], [5.312, 4.752, 18.629], [8.532, 1.706, 18.594], [5.281, 8.222, 22.615], [7.045, 1.654, 20.61], [1.777, 5.501, 22.42], [7.199, 6.844, 20.456], [0.157, 8.385, 19.061], [7.026, 2.647, 24.428], [7.028, 9.338, 22.896], [8.775, 2.976, 22.612], [8.881, 5.734, 20.312], [8.777, 8.222, 22.612], [0.027, 9.337, 22.897], [7.023, 0.205, 24.37], [3.573, 3.612, 16.911], [7.231, 8.232, 18.856], [7.0, 9.586, 20.542], [8.774, 1.501, 23.998], [5.276, 2.975, 22.614], [1.797, 0.573, 20.323], [5.28, 5.504, 22.422], [1.749, 9.742, 18.777], [3.481, 6.898, 20.644], [4.918, 9.84, 16.68], [3.874, 6.107, 16.061], [3.53, 0.202, 24.369], [1.78, 2.972, 22.609], [0.028, 2.645, 24.421], [8.705, 0.453, 20.29], [5.275, 0.252, 22.41], [3.529, 7.896, 24.426], [6.964, 4.358, 20.729], [1.778, 8.222, 22.612], [4.637, 10.072, 18.72], [5.28, 6.751, 24.008], [3.443, 9.644, 20.837], [3.556, 3.14, 18.919], [5.276, 1.498, 23.999], [0.113, 6.908, 20.482], [8.991, 7.048, 18.528], [0.02, 0.204, 24.368], [5.223, 0.622, 20.316], [8.99, 9.571, 18.79], [1.82, 5.708, 20.303], [0.05, 4.365, 20.77], [5.301, 2.108, 18.858], [0.07, 9.618, 20.769], [7.025, 5.455, 24.386], [8.777, 6.752, 24.008], [3.525, 2.644, 24.428], [3.528, 4.088, 22.902], [1.775, 0.249, 22.416], [8.916, 5.898, 15.167], [3.528, 5.454, 24.378], [6.682, 3.437, 16.92], [10.445, 0.299, 16.576], [3.489, 1.698, 20.557], [1.889, 1.865, 18.612], [-0.029, 1.64, 20.304], [3.448, 8.525, 17.024], [1.58, 2.885, 14.974], [7.834, 8.126, 13.048], [2.226, 7.071, 16.331], [5.291, 7.539, 19.057], [8.525, 0.174, 17.152], [1.622, 4.328, 18.802], [7.513, 0.849, 15.542], [6.894, 2.58, 15.219], [0.458, 8.207, 16.876], [9.649, 6.599, 16.682], [1.583, 3.916, 16.625], [1.906, 0.581, 17.078], [1.639, 7.755, 14.672], [3.83, 0.893, 16.431], [0.358, 9.508, 15.313], [7.525, 9.521, 14.338], [1.0, 5.715, 16.469], [6.439, 4.983, 14.845], [8.291, 3.391, 14.279], [3.567, 2.422, 15.261], [-0.067, 3.037, 17.202], [-0.028, 3.11, 18.961], [5.538, 5.248, 16.622], [1.935, 7.079, 18.626], [1.907, 10.332, 15.083], [5.801, 9.242, 14.864], [6.577, 6.584, 17.098], [1.451, 7.594, 12.757]]}, "run_times": ["melt and quench of 2 cells with the learned potential PET-MAD, 64 runs (177 atoms): 2,523 to 6,088 s each on 4 vCPUs (AMD EPYC, Intel Xeon).", "r²SCAN relaxation, 128 runs (177 atoms): 108 to 919 s each on 16 vCPUs (AMD EPYC, Intel Xeon).", "HSE06 single point, 4 runs (177 atoms): 481 to 632 s each on 16 vCPUs (AMD EPYC)."]}